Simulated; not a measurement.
{"formula": "Y4Mg3Pd", "space_group": "P4/mmm", "property": "plasma frequency and Fermi velocity", "method": {"name": "r²SCAN", "program": "The DFT code and BoltzTraP2 26.3.1", "known_error": "In our tests on 28 metals, its plasma frequencies missed the measured ones by 13% in the median and were mostly too high, most of all in the magnets Fe and FeSn, at 1.7 and 2.6 times the measured."}, "notes": ["BoltzTraP2 interpolated the bands from 255 irreducible k-points. The sums over the Fermi surface are at 300 K, without spin–orbit coupling. The plasma frequency is Drude's, unscreened. All electrons are taken to have one mean free path λ, which isn't calculated. Correlations that make electrons heavier are left out.", "These are the figures of the magnetic order that is given, and can change much with that order."], "caution": "The crystal's structure or ground state is in some doubt; see the notes after the results.", "structure": {"cell": {"a": 3.672, "c": 15.348}, "sites": [["Y", "2g", 0, 0, 0.1304], ["Y", "2g", 0, 0, 0.3932], ["Mg", "1c", 0.5, 0.5, 0], ["Mg", "2h", 0.5, 0.5, 0.2589], ["Pd", "1d", 0.5, 0.5, 0.5]], "relaxed_in": "r²SCAN", "starting_structure": "a calculated one from the Alexandria database"}, "values": {"plasma_frequency_eV": 3.01, "rms_fermi_velocity_1e5_m_per_s": 3.47, "resistivity_times_mean_free_path_1e-16_ohm_m2": 20.4, "lowest_plasma_frequency_eV": 2.84, "highest_plasma_frequency_eV": 3.09, "resistivity_times_mean_free_path_along_best_axis_1e-16_ohm_m2": 19.8, "resistivity_times_mean_free_path_along_worst_axis_1e-16_ohm_m2": 21.8}, "ground_state": {"method": "r²SCAN", "program": "dft", "energy_above_hull_meV_per_atom": 27, "magnetic_order": "antiferromagnetic", "kind_of_order_is_decided_in_this_method": false}, "notes_on_the_results": {"notes": ["The plasma frequency is 3.09 eV in the ab plane and 2.84 along c, with a root mean square of 3.01. On their own k-mesh, these sums have 0.75 states per eV and atom at the Fermi level.", "The resistivity times λ is 19.8 × 10⁻¹⁶ Ω m² in the ab plane and 21.8 along c, with a harmonic mean of 20.4.", "The remaining notes are on the crystal's structure and ground state.", "The magnetic order is undecided, since the lowest states are too close to rank with confidence. Only some starts reach its moments, and DFT often gives such a metal moments that the real one lacks, so this one's may not be real."]}, "run_times": {"this_property": ["r²SCAN single point with band energies, 5 runs (8 atoms, 484 k-points, spin-polarised): from 18 s (bands at 45 k-points) to 41 s (bands at 320 k-points) on 16 vCPUs (AMD EPYC), summing to 2.4 min.", "BoltzTraP2, band interpolation and Boltzmann transport, 3 runs (8 atoms, 16 bands): from 6 s (45 irreducible k-points) to 8 s (255 irreducible k-points) on 4 vCPUs (AMD EPYC), summing to 21 s.", "Together these used 40 vCPU-minutes."]}}